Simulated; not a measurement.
{"film": "amorphous In–Ga oxide (In:Ga = 1:5)", "defect": "an oxygen vacancy", "series": "Oxygen vacancies in amorphous In–Ga oxide (In:Ga = 1:5), from site to site", "method": "Plane-wave PAW DFT in our DFT code, at the one k-point (¼, ¼, ¼) and at the film's own fixed lattice. r²SCAN found the structures, with the middle of a smooth cutoff at 330 eV in the searches and then at 540 eV. HSE06, DD-PBE0 and HISS are single points at those structures, at 510 eV. DD-PBE0 has 1/ε∞ = 0.298 of exact exchange, by the film's calculated ε∞, and HISS is a double range-separated hybrid. An even number of electrons was relaxed without spin, and then tested for a lower magnetic state in r²SCAN, but in the hybrids only at saddles with a narrow gap. \"HSE06, relaxed\" is no single point, but has each structure converged again in HSE06. At each charge DFT relaxed starting structures about the site, and for a full shell that stayed there a learned potential proposed more. The lowest form at the site was taken, which needn't be the lowest in the cell. Where hops were searched, it then settled, step by step, into any lower minimum that it reaches with its electrons kept, either over less than 0.2 eV or, if that minimum is no hop away, by a way no higher than its lowest hop. Values are for the settled form unless they say otherwise. A vacancy lies at that O site of the perfect film which is left over when all O are matched to those by the least movement, so it can move while trapped electrons stay on some of the same metals. An ionised one often settles at another site, and its main level then includes that move. Annealing, which wasn't done, would let an ionised one find lower sites and the glass close up further about it, and so raise its levels. A formation energy has the Fermi level at the conduction edge, counts O from ½O₂ and H from ½H₂ at rest, and has Kumagai and Oba's correction for a charge's images. A level (q/q′) is the Fermi level at which those charges tie. Levels are counted from the same method's conduction edge in the perfect cell, with its atoms at rest, so a negative one is in the gap and a positive one in the band. That edge is at Γ, from a 2×2×2 mesh. Electrons that spread over more than a quarter of the atoms are the band's, and give no value. Atoms' shares and charges, lengths and harmonic wavenumbers are r²SCAN's. A free energy adds the ideal gas and three modes for each atom that comes or goes, and no other change in the film's vibrations or edges. To see whether the glass itself had relaxed, each full shell's form was undone, with any missing O put back in the best of up to 25 holes. A form one hop away wasn't, and may include such a gain. It's the end of one of the lowest few hops, and others may end lower. In, Ga and Zn count as bonded to O within 2.65, 2.35 and 2.5 Å, and to H within 2.45, 2.2 and 2.25. A bond to O is broken or made if it passes that by 0.15 Å on both sides. Coordinates are in Å from the O, the vacant site, the H or the middle of two H.", "film's_making": "The film is modelled by 8 cubic, periodic and stoichiometric cells of 180 atoms, with no surface and no hydrogen of their own. A learned potential cooled each from a melt, at 10 K/ps from 1,900 to 700 K, at no pressure. r²SCAN relaxed the cells to zero pressure, though a cube keeps a shear stress of about 1 GPa, and aged them: it put a vacancy (neutral, and +2) or a proton at each O, or a hydride beside each metal atom, relaxed, undid that and relaxed again, and kept any form that was over 0.04 eV lower with no O–O or metal–metal bond. A wider search can still find lower ones. A sputtered or ALD film isn't made so, and its structure may differ.", "known_errors": "At 34 sites r²SCAN's search was repeated with twice the effort and another seed. Of their 60 forms, 49 kept their energy within 0.05 eV. Seven came out lower, by up to 0.4 eV (about 30% of r²SCAN's gap), and four higher, by up to 0.75. Forms in five compositions were relaxed again in cells eight times as large, in r²SCAN at the lower cutoff and with no new search. Some bare vacancies then gave their electrons to the band, and fell by 0.4 to 1.5 eV (30% of r²SCAN's gap or more), so the small cell can hold forms that a film wouldn't. They were all three neutral ones whose filled level lay within 0.3 eV of the conduction edge, three of 13 from there to 0.7, and seven of nine at +1 within 0.6, but none of 13 deeper forms. With electrons kept at the defect, 39 levels moved by 0.05 eV (root mean square; 4% of that gap), and 81 formation energies by 0.06, but 20 others, in which more than five atoms move over 0.5 Å, by 0.18 (15%). At the same structures, 16 r²SCAN levels differed in VASP by 0.04 eV, and 40 formation energies by 0.07 (root mean squares; 3 and 5% of the gap). From each method's conduction edge, 29 levels lay on average 0.57 eV higher in r²SCAN than in the RPA with G₀W₀'s edge, and 0.40 higher in HSE06 (19 and 14% of G₀W₀'s gap). DD-PBE0's and HISS's differed from the RPA's by 2 and 5% of it (root mean squares), though their gaps are 17% wider. Where the ionised vacancy barely stays at its site, how far it settles depends on the search. ", "lab_check": "We found no measured thermodynamic level or formation energy of this defect in an amorphous film, so those and their trends with composition are unchecked. In crystalline ZnO, each method makes the vacancy deep, with no stable +1 charge, as is observed. Its filled level's depth there was 32% (1.0 eV) less than its absorption peak's energy in HSE06, which misses our bar of 0.8 eV, and 9 to 11% less in DD-PBE0 and HISS. With no bar set, 53 neutral vacancies' filled levels in amorphous InGaZnO₄ were compared with the mean optical depths of states in two sorts of transistor, which were put down to vacancies only by comparison with DFT. On average HSE06's were 17 and 31% too shallow, DD-PBE0's 36 and 13% too deep, and HISS's within 15%. HSE06's gap of amorphous InGaZnO₄ is 21% under measured ones, and DD-PBE0's and HISS's are 8 to 9% over.", "cell": {"atoms": "In12 Ga60 O108", "side_Å": 12.96, "film's_density_g/cm³": 5.5}, "site": "cell 5, site 150 (Ga3), an O that was chosen at random, apart from its cell's others", "that_O_in_the_perfect_film": {"its_metals_(and_how_many_O_each_has)": "Ga at 1.87 Å (4 O), Ga at 1.88 Å (4 O), Ga at 2.03 Å (5 O)", "Bader_charge_e": -1.32, "electron's_potential_energy_over_the_mean_at_O_eV": -0.24, "atoms_within_3.5_Å_xyz": "O 0.00 0.00 0.00; Ga -1.65 -0.73 -0.51; Ga 0.81 -0.75 1.53; Ga 1.29 0.73 -1.39; O 2.63 0.33 -0.23; O 0.68 2.48 -1.04; Ga -0.20 2.76 0.59; O -1.44 1.90 1.73; O 0.63 -0.28 -2.87; O -1.23 -2.17 -1.62; O -2.83 0.81 -0.55; O 1.67 -2.31 0.96; O -2.47 -1.52 0.89; O -0.37 -1.12 2.94; O 1.15 2.45 1.89; O 2.39 -0.22 2.33"}, "cell's_gap_eV": {"r²SCAN": 2.15, "HSE06": 3.26, "DD-PBE0": 4.45, "HISS": 4.27, "HSE06, relaxed": 3.32}, "calculated_static_permittivity_in_the_correction": 11.8, "charges": [{"charge": "+2", "starting_structures": "26, of which 5 went to another place or bonding", "has_settled_at_another_O_site": {"its_metals_(and_how_many_O_each_has)": "Ga at 1.79 Å (4 O), Ga at 1.96 Å (5 O), Ga at 1.98 Å (5 O)", "Bader_charge_e": -1.33, "electron's_potential_energy_over_the_mean_at_O_eV": 0.28}, "from_the_chosen_site_Å": 3.99, "film's_change": {"furthest_move": "O by 2.60 Å", "move_over_0.5_Å": "6 O and 3 Ga", "bonds_broken": "2 In–O and 4 Ga–O", "bonds_made": "2 In–O and 6 Ga–O"}, "atoms_within_3.5_Å_xyz": "O 0.18 0.25 1.45; Ga 0.40 1.51 -0.05; O 0.67 0.39 -1.46; Ga -0.55 -1.04 -1.60; Ga -1.59 -0.35 1.38; O -1.86 -1.21 -0.23; O 0.98 -2.41 0.35; O -1.11 2.51 -0.37; In 1.86 -1.22 1.87; O -2.25 1.35 1.81; O 3.07 -0.86 0.27; O 1.71 2.83 -0.16; O 0.58 -1.93 -2.67; O -2.02 -0.40 -2.68", "formation_energy_eV": {"r²SCAN": 3.68, "HSE06": 3.98, "DD-PBE0": 5.01, "HISS": 4.97, "HSE06, relaxed": 4.07}, "of_which_the_images'_correction_in_r²SCAN_eV": 0.45, "a_lower_form_one_hop_away": {"hop": "the vacancy moves", "barrier_in_r²SCAN_eV": 0.54, "formation_energy_eV": {"r²SCAN": 3.3, "HSE06": 3.61, "DD-PBE0": 4.66, "HISS": 4.7, "HSE06, relaxed": 3.69}}, "formation_energy_at_the_chosen_site,_before_it_settles_eV": {"r²SCAN": 5.95, "HSE06": 6.24, "DD-PBE0": 7.29, "HISS": 7.3, "HSE06, relaxed": 6.33}}, {"charge": "+1", "starting_structures": "5, of which 1 gave electrons to the conduction band", "trapped_electrons": {"of_the_highest_filled_level": "Ga with 3 O has 26% (and gains 0.41 e), Ga with 3 O has 19% (and gains 0.33 e)", "closest_of_those_metals": "Ga–Ga at 3.19 Å, against 3.19 in the perfect film"}, "film's_change": {"furthest_move": "Ga by 0.34 Å"}, "trapped_electrons'_Kohn–Sham_level_eV": {"r²SCAN": -1.51, "HSE06": -2.15, "DD-PBE0": -3.22, "HISS": -2.82, "HSE06, relaxed": -2.13}, "formation_energy_eV": {"r²SCAN": 5.58, "HSE06": 5.7, "DD-PBE0": 6.27, "HISS": 6.45, "HSE06, relaxed": 5.74}, "of_which_the_images'_correction_in_r²SCAN_eV": 0.12}, {"charge": "0", "starting_structures": "34", "trapped_electrons": {"of_the_highest_filled_level": "Ga with 3 O has 21% (and gains 0.65 e), Ga with 3 O has 20% (and gains 0.58 e)", "closest_of_those_metals": "Ga–Ga at 2.56 Å, against 3.19 in the perfect film"}, "film's_change": {"furthest_move": "Ga by 0.47 Å"}, "atoms_within_3.5_Å_xyz": "Ga -1.33 -0.77 -0.15; Ga 0.68 -0.79 1.44; Ga 1.49 0.91 -1.60; O 2.54 0.32 -0.27; O 0.61 2.43 -1.04; O -2.60 0.76 -0.46; O -1.12 -2.10 -1.53; Ga -0.17 2.80 0.63; O -1.37 1.89 1.75; O 0.71 -0.25 -2.85; O 1.66 -2.34 0.96; O -2.54 -1.64 0.90; O 2.28 -0.24 2.27; O -0.37 -1.20 3.00; O 1.17 2.49 1.90", "trapped_electrons'_Kohn–Sham_level_eV": {"r²SCAN": -1.65, "HSE06": -2.38, "DD-PBE0": -3.45, "HISS": -3.06, "HSE06, relaxed": -2.44}, "formation_energy_eV": {"r²SCAN": 4.4, "HSE06": 4.18, "DD-PBE0": 4.24, "HISS": 4.47, "HSE06, relaxed": 4.19}, "a_lower_form_one_hop_away": {"hop": "the vacancy moves", "barrier_in_r²SCAN_eV": 1.41, "formation_energy_eV": {"r²SCAN": 3.7, "HSE06": 3.5, "DD-PBE0": 3.62, "HISS": 4.0, "HSE06, relaxed": 3.5}}}], "level_(+2/0)_from_the_conduction_edge_eV": {"r²SCAN": 0.36, "HSE06": 0.1, "DD-PBE0": -0.38, "HISS": -0.25, "HSE06, relaxed": 0.06}, "that_level_with_the_lower_forms_one_hop_away_eV": {"r²SCAN": 0.2, "HSE06": -0.05, "DD-PBE0": -0.52, "HISS": -0.35, "HSE06, relaxed": -0.09}, "stable_charge_at_the_conduction_edge,_before_any_hop": {"r²SCAN": "+2", "HSE06": "+2", "DD-PBE0": "0", "HISS": "0", "HSE06, relaxed": "+2"}, "those_methods_agree_on_it": false, "levels_with_every_charge_at_the_chosen_site_eV": {"(+2/0)": {"r²SCAN": -0.77, "HSE06": -1.03, "DD-PBE0": -1.52, "HISS": -1.42, "HSE06, relaxed": -1.07}, "(+2/+1)": {"r²SCAN": -0.37, "HSE06": -0.54, "DD-PBE0": -1.01, "HISS": -0.85, "HSE06, relaxed": -0.59}, "(+1/0)": {"r²SCAN": -1.18, "HSE06": -1.52, "DD-PBE0": -2.03, "HISS": -1.98, "HSE06, relaxed": -1.55}}, "correlation_energy_U_there,_the_second_electron's_level_less_the_first's_eV": {"r²SCAN": -0.81, "HSE06": -0.98, "DD-PBE0": -1.02, "HISS": -1.13, "HSE06, relaxed": -0.96}, "notes": ["In HSE06 and relaxed HSE06, the other charge is the stable one after that hop."], "note_on_the_runs": "A run of rough relaxations has up to four, with the time of all and the steps of the longest.", "run_times": ["rough r²SCAN relaxations of a search, in our DFT code, 19 runs (179 to 180 atoms): 35 to 427 s each on 8 vCPUs (AMD EPYC).", "relaxations with a learned potential, and not DFT, 2 runs (179 atoms): 6 to 7 s each on one shared H100.", "rough r²SCAN relaxations of a search, in our DFT code, 19 runs (179 to 180 atoms): 167 to 1,427 s each on 4 vCPUs (AMD EPYC, Intel Xeon).", "r²SCAN relaxation and single point, in our DFT code, 6 runs (179 to 180 atoms): 201 to 405 s each on 8 vCPUs (AMD EPYC, Intel Xeon).", "single points in HSE06, DD-PBE0, HISS, with the search for lower states, in our DFT code, 4 runs (179 to 180 atoms): 40 to 113 s each on one H100.", "HSE06 relaxation and single point, in our DFT code, 4 runs (179 to 180 atoms): 22 to 51 s each on one H100.", "single points in HSE06, DD-PBE0, HISS, with the search for lower states, in our DFT code (179 atoms): 765 s on 16 vCPUs (AMD EPYC).", "HSE06 relaxation and single point, in our DFT code (179 atoms): 701 s on 16 vCPUs (Intel Xeon).", "the molecule O₂ in each method, in our DFT code (2 atoms): 52 s on one H200.", "r²SCAN force constants by finite differences, in our DFT code (180 atoms): 309 s on 8 vCPUs (Intel Xeon).", "single points in r²SCAN, HSE06, DD-PBE0, HISS, with the search for lower states, in our DFT code (180 atoms): 133 s on one H100.", "single points in HSE06, with the search for lower states, in our DFT code (180 atoms): 40 s on one H100."]}